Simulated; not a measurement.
{"formula": "Fe9Ga7O24", "space_group": "P1", "property": "effective masses", "method": {"name": "r²SCAN+U without spin–orbit coupling or phonons, as the bare bands' conductivity masses, averaged over each edge's carriers at 300 K", "program": "The DFT code and BoltzTraP2 26.3.1"}, "notes": ["A carrier's mass is the harmonic mean over directions.", "The distance to the next band is the least at one k-point, among the states within 0.1 eV of the edge.", "The moments are held in their order, which a real crystal may have lost at 300 K. Another order, even of nearly the same energy, can halve or double a heavy mass.", "Values are capped at 50 mₑ. A heavier mass is only rough, and the interpolation's noise can make it far too light.", "These masses can depend strongly on the U, and with the same U two codes differed by a quarter in one of our tests. Real carriers in such a crystal may hop as small polarons, which are left out.", "The remaining notes are on the crystal's structure and ground state.", "In our tests on oxides, the gap in r²SCAN with a U missed measured ones by 0.5 eV on average, and was about as often too wide as too narrow.", "r²SCAN+U can choose the wrong magnetic order, or give one to a crystal that really has none."], "caution": "Some of these results are doubtful; see the notes after them.", "structure": {"cell": {"a": 5.088, "b": 8.759, "c": 9.428, "alpha": 90.1, "beta": 89.91, "gamma": 89.89}, "sites": [["Fe", "1a", 0, 0, 0], ["Fe", "1a", 0.0003, 0.3118, 0.7744], ["Fe", "1a", 0.0127, 0.6869, 0.7866], ["Fe", "1a", 0.3675, 0.6206, 0.2853], ["Fe", "1a", 0.3817, 0.3052, 0.4987], ["Fe", "1a", 0.5132, 0.1169, 0.7877], ["Fe", "1a", 0.867, 0.1857, 0.2849], ["Fe", "1a", 0.882, 0.5001, 0.5005], ["Fe", "1a", 0.8811, 0.8132, 0.2746], ["Ga", "1a", 0.017, 1, 0.5806], ["Ga", "1a", 0.3675, 0.3058, 0.0823], ["Ga", "1a", 0.381, 0.9931, 0.2734], ["Ga", "1a", 0.4992, 0.8003, 0.9983], ["Ga", "1a", 0.5019, 0.4925, 0.7747], ["Ga", "1a", 0.5151, 0.8055, 0.5822], ["Ga", "1a", 0.866, 0.5007, 0.0801], ["O", "1a", 0.0332, 0.6497, 0.3815], ["O", "1a", 0.0353, 0.3209, 0.4106], ["O", "1a", 0.0432, 0.9925, 0.3842], ["O", "1a", 0.1725, 0.4771, 0.6569], ["O", "1a", 0.1752, 0.8222, 0.6424], ["O", "1a", 0.1822, 0.1411, 0.1506], ["O", "1a", 0.2039, 0.4833, 0.1426], ["O", "1a", 0.2084, 0.1624, 0.6493], ["O", "1a", 0.2234, 0.8287, 0.156], ["O", "1a", 0.3432, 0.6507, 0.8822], ["O", "1a", 0.3489, 0.3132, 0.8854], ["O", "1a", 0.3455, 0.9781, 0.9118], ["O", "1a", 0.5366, 0.4844, 0.4086], ["O", "1a", 0.5348, 0.8151, 0.3854], ["O", "1a", 0.5373, 0.1531, 0.3807], ["O", "1a", 0.6676, 0.3311, 0.6566], ["O", "1a", 0.673, 0.6657, 0.1448], ["O", "1a", 0.6779, 0.983, 0.6425], ["O", "1a", 0.7069, 0.3239, 0.1421], ["O", "1a", 0.7016, 0.6414, 0.6512], ["O", "1a", 0.7154, 0.9809, 0.1592], ["O", "1a", 0.8412, 0.4935, 0.8839], ["O", "1a", 0.8408, 0.8226, 0.9127], ["O", "1a", 0.8463, 0.1495, 0.8824]], "relaxed_in": "r²SCAN+U (U = 2.5 eV on Fe)", "starting_structure": "a calculated one from the Materials Project"}, "values": {"electron_mass_mₑ": 12, "electron_masses_by_direction_mₑ": {"along a": 4.1, "along [011]": "over 50", "at 5° from [01−1]": "over 50"}, "electron_density_of_states_mass_mₑ": 8.2, "effective_density_of_conduction_states_at_300_K_per_cm3": 5.9e+20, "distance_to_the_next_conduction_band_of_its_spin_eV": 0.05, "hole_mass_mₑ": 5.0, "hole_masses_by_direction_mₑ": {"at 2° from [01−1]": 2.2, "at 2° from a": 6.7, "at 4° from [011]": "over 50"}, "hole_density_of_states_mass_mₑ": 4.8, "effective_density_of_valence_states_at_300_K_per_cm3": 2.6e+20, "distance_to_the_next_valence_band_of_its_spin_eV": 0.03}, "ground_state": {"method": "r²SCAN+U", "program": "dft", "energy_above_hull_meV_per_atom": 18, "magnetic_order": "antiferromagnetic"}, "notes_on_the_results": {"notes": ["Electrons: 4.11 mₑ along a, 1800 along [011] and 9400 at 5° from [01−1], with a harmonic mean of 12.3. Their density-of-states mass, with all bands and valleys, is 8.17 mₑ. At the edge's own wavevector, the next band of its spin lies 0.06 eV higher. Among the states within 0.1 eV of the edge, that vertical distance falls to about 0.05 eV.", "Holes: 2.23 mₑ at 2° from [01−1], 6.72 at 2° from a and over 140 at 4° from [011], with a harmonic mean of 4.96. Their density-of-states mass, with all bands and valleys, is 4.81 mₑ. At the edge's own wavevector, the next band of its spin lies 0.22 eV lower. Among the states within 0.1 eV of the edge, that vertical distance falls to about 0.03 eV.", "The magnetic cell is twice as large as the crystal's primitive cell. That folds the bands, so the next band can be the same one, brought from another wavevector."], "on_the_method": {"known_error": "We have no test on magnets or on bands as narrow as its electrons' and holes', whose masses depend strongly on the functional and the U, and whose real carriers often hop as small polarons."}}, "run_times": {"this_property": ["r²SCAN+U single point with band energies, 8 runs (80 atoms, 56 k-points, spin-polarised): from 3.5 min (bands at 45 k-points) to 12 min (bands at 160 k-points) on 16 vCPUs, summing to 69 min.", "BoltzTraP2, band interpolation and Boltzmann transport (80 atoms, 48 bands, 249 irreducible k-points): 7 s on 4 vCPUs (AMD EPYC).", "Together these used 18 vCPU-hours."]}}